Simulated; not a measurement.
{"formula": "Ta5Nb4In2", "space_group": "C2/m", "property": "orbital make-up of the electronic states", "method": {"name": "r²SCAN, with Löwdin's projections of the states", "program": "our DFT code", "known_error": "In our tests on 61 crystals, our DFT code and VASP agreed within 0.05 eV on a centre and 1 point on a share nine times in ten, but another choice of orbitals often changes a share by 10 to 60% of itself, and typically moves a centre by 0.1 eV, or by 0.3 for an early metal's d and 0.7 for a metal's p."}, "notes": ["Our DFT code projects the states on free atoms' orbitals, made orthogonal by Löwdin's method, and our own script averages over energy, so counts and shares are approximate.", "A shell's centre is the mean energy of the middle 80% of its filled states, over all its element's atoms, and its marks are the means around their 10% and 90% points. Its count includes its share of the bonds, so a formally empty shell has one too.", "Energies are from the Fermi level, and states are counted down to −17 eV. A shell may have gaps between its marks, so its centre is a mean and needn't be a level. Weight in a distant band can pull a mark far out, and the centre too.", "Densities of states are of both spins, and are converged to about 5%, except beside narrow peaks and in dips. Those at the Fermi level are averaged over about 0.1 eV, so beside a steep edge they take in its tail.", "The rest of the states lies in shells that aren't named, such as most elements' outer s, or in no orbital, as between the atoms. Most metals' empty p shells aren't projected on, so their neighbours' counts and shares take in part of that weight.", "These states are calculated without spin–orbit coupling, which would split In 5p and Ta 5d."], "structure": {"cell": {"a": 10.315, "b": 3.486, "c": 11.876, "beta": 106.51}, "sites": [["Ta", "2a", 0, 0, 0], ["Ta", "4i", 0.194, 0, 0.2761], ["Ta", "4i", 0.3609, 0, 0.5472], ["Nb", "4i", 0.0868, 0, 0.6296], ["Nb", "4i", 0.2831, 0, 0.9145], ["In", "4i", 0.4548, 0, 0.184]], "relaxed_in": "r²SCAN", "starting_structure": "a calculated one from the Alexandria database"}, "values": {"filled_shells": {"Ta 5d": {"electrons_per_atom": 4.0, "centre_eV": -1.75, "lower_mark_eV": -3.8, "upper_mark_eV": -0.4}, "Nb 4d": {"electrons_per_atom": 4.3, "centre_eV": -1.76, "lower_mark_eV": -3.9, "upper_mark_eV": -0.4}, "In 5s": {"electrons_per_atom": 1.0, "centre_eV": -6.49, "lower_mark_eV": -8.0, "upper_mark_eV": -3.0}, "In 5p": {"electrons_per_atom": 2.4, "centre_eV": -2.75, "lower_mark_eV": -5.4, "upper_mark_eV": -0.6}}, "states_at_the_fermi_level_per_eV_per_atom": 0.96, "mean_states_per_eV_per_atom_in_ranges_from_the_fermi_level": {"−1.5 to 0 eV": 1.2, "−0.3 to 0 eV": 1.06, "0 to 0.3 eV": 0.83, "0 to 1.5 eV": 0.62}, "shares_at_the_fermi_level_percent": {"Ta 5d": 43, "Nb 4d": 39, "In 5p": 7, "In 5s": 1, "the rest": 11}, "states_at_the_fermi_level_per_eV_per_atom_of_its_element": {"Ta 5d": 0.9, "Nb 4d": 1.03, "In 5s": 0.044, "In 5p": 0.35}}, "ground_state": {"method": "r²SCAN", "program": "our DFT code", "energy_above_hull_meV_per_atom": 79, "magnetic_order": "none"}, "notes_on_the_results": {"notes": ["Within 1.5 eV of the Fermi level the density of states, per eV and atom and averaged over about 0.1 eV, is highest (1.43) at −0.95 eV. Within 1.5 eV of the Fermi level it is lowest (0.42) at +1.10 eV."]}, "run_times": {"this_property": ["Our DFT code, r²SCAN single point with density of states (11 atoms, 11×11×11 k-mesh, 20×20×20 k-mesh for the density of states): 5.9 min on 16 vCPUs (Intel Xeon)."]}}